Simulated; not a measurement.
{"step": "(Cp)* → cyclo[CCHCHCHCH]* + H*", "abbreviations": {"Cp": "cyclopentadienyl, C5H5"}, "face": "NiSi₂(111)", "about": "Part of a network of reactions for the thermal atomic layer deposition of NiSi2 on itself. The slab was cut from the crystal at rev-vdW-DF2's lattice (a = 5.437 Å), and is 10.9 Å thick, with its lowest 50% of atoms held and Si outermost. In rev-vdW-DF2 it had the lowest surface energy of 18 endings of 9 low-index faces that aren't polar, each in its smallest cell, at chemical potentials midway between those of the film's equilibria with its two neighbouring solids. In rev-vdW-DF2's tests of this slab with Cl, CO and an adatom, a finer k-mesh than the energies' moved an energy of adsorption by up to 0.02 eV (2.5%), a wider cell (where the site was the same) by 0.009 eV (1.1%), and more held layers by 0.01 eV (1.2%), where the percentages are of those energies' mean size.", "method": "Plane-wave PAW DFT in our DFT code. rev-vdW-DF2 made the structures and vibrations, from starts that learned potentials proposed, and r²SCAN+rVV10, optB88-vdW and RPBE are single points on those structures. optB88-vdW is close kin to rev-vdW-DF2, so their agreement shows little, and RPBE has no dispersion, so it binds large fragments too weakly. A star marks what is adsorbed. Each fragment is alone in its cell on a clean face, where a film that grows is crowded and rough. Energies are electronic, with no zero-point energy unless they say so. The slab is Ni36Si72, with its lowest 54 atoms held, in a cell of 1.15 nm² by 30 Å, with a dipole correction. Its k-mesh is 2×2 shifted for structures and 3×3 shifted for energies, which are extrapolated from a Gaussian smearing of 0.2 eV. Each energy had a search for lower electronic states. rev-vdW-DF2's also tested for a magnet, and the other methods have spin only where it found one. Wavenumbers are with the slab held still, so by the reduced mass the stretch of a bond to one of its atoms is too low, by up to about half where that atom is much the lighter. Reactants and products are each at their lowest found, and apart, from runs that aren't among those timed here. Atoms count as bonded within 1.22 times the sum of their covalent radii plus 0.1 Å, and hollows of different stacking aren't told apart.", "search": "The learned potential PET-MAD began 18 scans and 40 guesses with the bonds half made, and refined the lowest, which it also tried at 24 other places. Another learned potential climbed from 32 copies of the lowest tops. DFT tried 1 of the lowest paths, and a lower one may exist. Moves between sites and conformers are taken to be faster than the step. One calculator jumped between all these structures, which is the likely cause of any warning on its trajectory's energy.", "known_errors": ["Against 15 barriers of small molecules on Ru, Rh, Ir and NiAl, derived from measurements (three are those of functionals that match molecular beams, one of them RPBE), the mean absolute error was 0.41 eV (46% of the mean size) in rev-vdW-DF2, 0.50 (55%) in r²SCAN+rVV10, 0.35 (39%) in optB88-vdW and 0.16 (18%) in RPBE. On average rev-vdW-DF2 put the 7 from the gas 0.56 eV (77%) too low, the 5 splittings on the surface 0.29 eV (31%) too low and the 3 recombinations 0.28 eV (22%) too high. In rev-vdW-DF2, 29 differences between them of over 0.2 eV (0.87 on average) were 58% off, and 86% had the right sign. So rev-vdW-DF2 missed our pass mark (0.2 eV and 25%, with differences under 50% off and 85% right in sign). RPBE met it. Trends between faces are barely tested. No measured case had a halogen, a precursor or a large ligand, or was on Mo or a silicide.", "A random 162 steps were searched again on PET-MAD alone, about three times as hard and from another seed. In rev-vdW-DF2 its top was over 0.1 eV lower (about 14% of a typical barrier) in 24, and that much higher in 11. Only 10 of the lower ones were converged saddles that lead to the products, and those were at most 0.5 eV lower.", "As a test of the program alone, VASP made r²SCAN+rVV10 single points on the same structures for 1099 steps of smaller fragments without spin. Its barriers differed from our DFT code's by a mean 0.004 eV (0.6% of their mean size), and by at most 0.03."], "outcome": "The top is a saddle that was converged on DFT's forces, with a negative curvature along its mode. DFT relaxations from its two sides gave the structures before and after it. Those could stop at 0.05 eV/Å, so either may be a shelf and no true minimum.", "top_above_the_reactants_eV": {"rev-vdW-DF2": 1.33, "r²SCAN+rVV10": 1.25, "optB88-vdW": 1.44, "RPBE": 1.5, "range": "0.25 eV, 18% of their mean size (0.19 eV without RPBE)"}, "reaction_energy_eV": {"rev-vdW-DF2": 0.08, "r²SCAN+rVV10": -0.07, "optB88-vdW": 0.13, "RPBE": 0.25, "range": "0.32 eV, 242% of their mean size (0.20 eV without RPBE)", "signs": "differ"}, "rates": {"about": "By transition-state theory, at kT/h over the highest in free energy of the top and the two sides, with no tunnelling, diffusion or count of equivalent paths. Where two fragments meet, a constant is per site, and is to be multiplied by both coverages. The adsorbate's atoms vibrate harmonically on a rigid slab, with imaginary modes and those under 50 cm⁻¹ raised to that, which understates the entropy of what is loosely bound.", "°C": [200, 300, 400], "forward": {"rev-vdW-DF2_zero_point_change_to_the_top_eV": -0.17, "rev-vdW-DF2_prefactor_over_the_top_at_300_°C_per_s": "6.4e+11", "log10_rate_constant_per_s": {"rev-vdW-DF2": [-0.6, 1.6, 3.2], "r²SCAN+rVV10": [0.2, 2.3, 3.7], "optB88-vdW": [-1.8, 0.6, 2.3], "RPBE": [-2.4, 0.1, 1.9], "range": [2.6, 2.2, 1.8], "range_without_RPBE": [2.0, 1.7, 1.4]}}, "backward": {"rev-vdW-DF2_zero_point_change_to_the_top_eV": -0.05, "rev-vdW-DF2_prefactor_over_the_top_at_300_°C_per_s": "1.3e+13", "log10_rate_constant_per_s": {"rev-vdW-DF2": [0.3, 2.6, 4.2], "r²SCAN+rVV10": [-0.5, 1.9, 3.6], "optB88-vdW": [-0.4, 2.0, 3.7], "RPBE": [0.3, 2.5, 4.2], "range": [0.8, 0.7, 0.6], "range_without_RPBE": [0.8, 0.7, 0.6]}}}, "in_rev-vdW-DF2": {"apart": {"(Cp)*": "C to 1 Si", "cyclo[CCHCHCHCH]*": "C to 1 Ni and 1 Si; C to 1 Si (×2)", "H*": "H to 1 Si"}, "along_the_path": {"before": {"eV_against_the_top_on_the_structures_mesh": -0.89, "parting_C1–H2_Å": 1.1, "bonded": "C to 1 Ni; C to 1 Si (×2)"}, "top": {"eV_against_the_top_on_the_structures_mesh": 0.0, "parting_C1–H2_Å": 1.75, "bonded": "C to 1 Ni and 1 Si; H to 1 Si; C to 1 Si (×2)"}, "after": {"eV_against_the_top_on_the_structures_mesh": -0.59, "parting_C1–H2_Å": 2.76, "bonded": "C to 1 Ni and 1 Si; H to 1 Si; C to 1 Si (×2)"}}, "at_the_top": {"bonds_to_the_slab_Å": {"C1–Ni(s)": [1.96], "C1–Si(s)": [2.26], "H2–Si(s)": [1.57], "C3–Si(s)": [2.0], "C9–Si(s)": [2.0]}, "own_bonds_Å": {"C1–C3": 1.51, "C3–C5": 1.48, "C5–C7": 1.35, "C1–C9": 1.5, "C7–C9": 1.48}, "bader_charge_e": -1.61, "bader_charges_e": {"C1": -0.34, "C3": -0.5, "C5": -0.03, "C7": -0.03, "C9": -0.5}, "work_function_eV": {"clean": 4.74, "with_it": 4.18}, "d_band_centre_of_the_bonded_atoms_when_clean_eV": -2.67, "largest_move_of_a_slab_atom_Å": 0.13, "wavenumbers_cm-1": "822i 106 128 198 227 300 376 589 599 634 721 761 789 868 895 912 930 980 1004 1067 1083 1188 1211 1317 1537 1759 2961 2963 3102 3122", "structure_Å": "C1 0.00 0.00 1.12; H2 -1.45 -0.85 1.61; C3 1.16 -0.73 1.74; H4 0.98 -1.77 2.06; C5 1.70 0.20 2.76; H6 2.53 -0.05 3.41; C7 1.02 1.37 2.76; H8 1.22 2.22 3.42; C9 -0.05 1.37 1.74; H10 -1.04 1.74 2.06; Ni(s) 0.11 0.06 -0.83; Si(s) -1.74 -1.01 0.08; Si(s) 2.12 -1.01 0.00; Si(s) 0.19 2.34 0.00"}}, "run_times": ["a search for a fragment's poses with the learned potential PET-MAD (118 atoms): 851 s on 16 vCPUs (AMD EPYC).", "a search for a step's saddles with the learned potential PET-MAD (118 atoms): 1,929 s on 16 vCPUs (AMD EPYC).", "rev-vdW-DF2 search for a saddle and its ends in our DFT code, with the learned potential PET-MAD choosing the steps (118 atoms): 754 s on 16 vCPUs (AMD EPYC).", "rev-vdW-DF2 relaxation of a slab in our DFT code (108 atoms): 33 s on 16 vCPUs (AMD EPYC).", "rev-vdW-DF2 single point on a slab in our DFT code, with a search for lower electronic states, 3 runs (108 to 118 atoms): 26 to 335 s each on 16 vCPUs (AMD EPYC).", "r²SCAN+rVV10 single point on a slab in our DFT code, with a search for lower electronic states, 2 runs (108 to 118 atoms): 154 to 267 s each on 16 vCPUs (AMD EPYC).", "optB88-vdW single point on a slab in our DFT code, with a search for lower electronic states, 2 runs (108 to 118 atoms): 47 to 84 s each on 16 vCPUs (AMD EPYC).", "RPBE single point on a slab in our DFT code, with a search for lower electronic states, 2 runs (108 to 118 atoms): 34 to 73 s each on 16 vCPUs (AMD EPYC).", "searches for saddles and their ends with a learned potential, and not DFT (118 atoms): 26 s on one shared H100.", "rev-vdW-DF2 force constants of an adsorbate by finite differences in our DFT code, 2 runs (118 atoms): 763 to 784 s each on 16 vCPUs (AMD EPYC)."]}